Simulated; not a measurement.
{"title": "The residual resistivity of Al3Sc (L12) with a long-range order of 0.49", "composition, at.%": {"Sc": 25.0, "Al": 75.0}, "the perfect crystal": "Al3Sc (L12), Pm-3m (221)", "series": ["The residual resistivity of Al3Sc (L12) as it loses its order", "The residual resistivity of aluminides with a long-range order of about 0.5"], "method": "The Kubo–Greenwood formula, summed by our own script on the levels and velocities of plane-wave PAW DFT in VASP 6.6.1, in r²SCAN, PBEsol and LDA, all on structures that PBEsol relaxed at 400 eV on 2×2×2 k-points. Each method has one self-consistent run on each cell, on 8 other inequivalent k-points, at 400 eV, with a Gaussian smearing of 0.1 eV and the PBE PAW datasets Al and Sc_sv. The runs have no spin, and no moments were tried. A periodic cell conducts perfectly by itself, so each one's conductivity, as a mean over directions, was summed with an added scattering rate η of 0.1 to 0.5 eV (a Lorentzian's half width), and fitted to 1/(ρ + aη) + cη. The result is the cells' mean ρ, and the extrapolation is our own. The atoms are at rest, so it leaves out phonons, as well as grain boundaries, surfaces, spin–orbit coupling and localisation beyond the cell.", "structures found by": "Three supercells of different shapes each had 52 Sc and 156 Al sites. In each, 20 random atoms of each element swapped places. The long-range order is 1 less the shares of each element's sites that hold the other, so that 0 is random. Each cell was shaken and relaxed on the learned potential PET-MAD, and PBEsol then relaxed its atoms and its cell. The disorder is frozen in, and wasn't annealed. We didn't calculate whether the crystal would hold so much, or would hold it in this form, so a real film may instead have other defects, clusters or a second phase.", "our tests": "We compared about 680 of our results with about 3 defects for each 100 sites, in PBEsol, with the dilute limit by another method and program, which they needn't match exactly. In hosts with ample carriers, about 530 defects with no spin gave a median of 0.99 times that limit, with four fifths between 0.78 and 1.22 times, and all between 0.3 and 2.5. Another 70 weak scatterers, whose limit is under 5 µΩ·cm, gave 0.8 to 2.3 times, and 34 that were run with spin 0.2 to 1.9. In semimetals and other hosts with few carriers, 46 gave 0.1 to 3.3 times. That leaves out the cases that we call unresolved and ten whose guests lay in another place, and no larger amount was compared. The functionals share these errors, so their spread is no bound on them.", "lab check": "This method narrowly passed its lab check on crystals. r²SCAN (or PBEsol, for three with moments) was off by a factor of 1.32 on average, where our limit for passing is 1.35, against the measured residual resistivities of 21 crystals with 2 to 26% of vacancies or solutes. It gave 0.6 to 1.3 times the measured value, but 3.5 times for one nitride whose perfect crystal is unstable. It put in the right order all ten pairs that differ only in amount, and whose measured values differ by over 20%. None had interstitials or exchanged atoms, and none was of NiAl, TiN, Ru, Mo, Rh or Ir.", "results": {"r²SCAN": {"the residual resistivity, in µΩ·cm": 87.4, "the same from each cell alone, µΩ·cm": [85.1, 94.6, 82.5], "the same from η of 0.2 to 0.6 eV, µΩ·cm": 88.3, "the same for the perfect crystal, which should give zero, µΩ·cm": 0.2, "states at the Fermi level, per eV and atom": 0.51, "the perfect crystal's states there": 0.29, "energy over the perfect crystal, eV per atom": 0.235}, "PBEsol": {"the residual resistivity, in µΩ·cm": 87.5, "the same from each cell alone, µΩ·cm": [85.8, 93.5, 83.3], "the same from η of 0.2 to 0.6 eV, µΩ·cm": 88.1, "the same for the perfect crystal, which should give zero, µΩ·cm": 0.3, "states at the Fermi level, per eV and atom": 0.57, "the perfect crystal's states there": 0.31, "energy over the perfect crystal, eV per atom": 0.219}, "LDA": {"the residual resistivity, in µΩ·cm": 88.9, "the same from each cell alone, µΩ·cm": [87.3, 94.5, 84.7], "the same from η of 0.2 to 0.6 eV, µΩ·cm": 89.4, "the same for the perfect crystal, which should give zero, µΩ·cm": 0.3, "states at the Fermi level, per eV and atom": 0.57, "the perfect crystal's states there": 0.31, "energy over the perfect crystal, eV per atom": 0.228}}, "the methods' range, as % of their mean": 2, "each element's rough share of the states at the Fermi level within the atoms' spheres, in r²SCAN, %": {"Sc": 74, "Al": 26}, "the relaxed cells, in PBEsol": {"density, g/cm³": 2.97, "the perfect crystal's density, g/cm³": 3.09, "swelling over the perfect crystal with as many sites, % by volume (unsure by 0.5 points or more)": 4.0, "the largest principal strain of any cell against the perfect crystal, at equal volumes, % (unsure by up to 2 points)": 0.8, "rms move of the atoms from their sites, Å": 0.12, "shortest and typical distance from an atom of the first element to the nearest of the second, Å": {"Sc–Sc": [2.87, 2.99], "Sc–Al": [2.79, 2.85], "Al–Al": [2.68, 2.83]}}, "the first cell": {"vectors, Å": [[0.022, 8.241, -12.439], [0.038, 12.315, 8.262], [16.579, 0.048, 0.003]], "atoms, Å": [["Al", 16.56, 20.55, -4.1], ["Al", 16.54, 10.31, -10.24], ["Al", 2.1, 8.27, -10.29], ["Al", 1.89, 2.03, 0.19], ["Al", 16.54, 4.06, -4.15], ["Al", 0.05, 6.01, -2.06], ["Al", 2.1, 6.02, -4.11], ["Al", 0.05, 6.14, 2.15], ["Al", 2.06, 4.13, 2.09], ["Al", 2.11, 6.03, -0.03], ["Al", 0.15, 8.23, -8.31], ["Al", 2.14, 8.16, -6.26], ["Al", 2.2, 10.26, -8.32], ["Al", 16.47, 10.26, -1.99], ["Al", 2.12, 8.14, -2.07], ["Al", 2.09, 10.27, -4.04], ["Al", 0.12, 8.12, -0.12], ["Al", 1.99, 8.28, 2.03], ["Al", 16.58, 10.42, 6.25], ["Al", 2.06, 16.57, -6.19], ["Al", 0.06, 12.38, -8.26], ["Al", 2.17, 12.3, -6.07], ["Al", 2.09, 6.18, 4.11], ["Al", 16.61, 14.55, -2.16], ["Al", 2.23, 12.42, -2.15], ["Al", 2.1, 14.45, -4.03], ["Al", 16.55, 12.52, -0.29], ["Al", 16.54, 14.3, 1.99], ["Al", 2.18, 12.42, 1.91], ["Al", 2.15, 14.38, -0.06], ["Al", 16.31, 12.45, 4.09], ["Al", 16.41, 2.01, -1.98], ["Al", 2.01, 12.53, 6.19], ["Al", 2.0, 14.26, 3.94], ["Al", 16.61, 16.59, -4.19], ["Al", 0.09, 18.5, -2.03], ["Al", 2.1, 16.54, -2.07], ["Al", 2.05, 18.59, -4.07], ["Al", 0.08, 6.09, -6.19], ["Al", 2.15, 16.41, 2.04], ["Al", 2.09, 6.2, -8.27], ["Al", 4.16, 10.33, -10.31], ["Al", 6.26, 8.3, -10.36], ["Al", 6.29, 2.07, 0.01], ["Al", 4.1, 6.04, -2.06], ["Al", 6.25, 4.16, -2.09], ["Al", 6.21, 6.19, -4.17], ["Al", 4.12, 3.96, 0.04], ["Al", 4.09, 6.18, 2.0], ["Al", 6.2, 4.16, 2.05], ["Al", 6.15, 6.13, -0.06], ["Al", 4.17, 8.23, -8.27], ["Al", 4.18, 10.3, -6.23], ["Al", 6.27, 8.23, -6.2], ["Al", 4.2, 10.31, -2.13], ["Al", 6.21, 8.23, -2.09], ["Al", 6.25, 10.3, -4.17], ["Al", 4.11, 10.34, 1.99], ["Al", 6.24, 10.3, -0.1], ["Al", 6.23, 16.53, -6.22], ["Al", 6.27, 10.3, 4.17], ["Al", 6.27, 12.37, -6.25], ["Al", 6.21, 14.44, -8.23], ["Al", 4.28, 12.29, -4.13], ["Al", 4.22, 14.44, -2.19], ["Al", 6.29, 12.37, -2.17], ["Al", 6.26, 14.4, -4.19], ["Al", 4.21, 14.42, 1.96], ["Al", 6.3, 14.42, -0.09], ["Al", 4.35, 2.12, -2.09], ["Al", 6.31, 12.4, 6.22], ["Al", 6.35, 14.42, 4.11], ["Al", 4.19, 18.65, -2.1], ["Al", 6.32, 16.47, -2.15], ["Al", 4.17, 6.22, -6.22], ["Al", 6.29, 16.46, 2.03], ["Al", 6.24, 6.3, -8.29], ["Al", 8.44, 20.56, -4.15], ["Al", 8.32, 10.31, -10.37], ["Al", 10.44, 8.23, -10.34], ["Al", 8.29, 6.13, -2.08], ["Al", 10.38, 4.1, -2.09], ["Al", 10.37, 6.12, -4.15], ["Al", 8.35, 6.2, 2.01], ["Al", 10.41, 4.1, 2.02], ["Al", 10.34, 6.13, -0.01], ["Al", 8.35, 8.21, -8.29], ["Al", 10.34, 8.16, -6.22], ["Al", 10.38, 10.29, -8.29], ["Al", 8.29, 10.32, -2.17], ["Al", 10.36, 8.22, -2.11], ["Al", 10.32, 10.33, -4.08], ["Al", 8.41, 10.3, 2.05], ["Al", 10.37, 8.28, 2.06], ["Al", 10.38, 10.32, -0.06], ["Al", 8.39, 10.32, 6.21], ["Al", 10.47, 16.48, -6.21], ["Al", 8.29, 14.4, -6.23], ["Al", 10.35, 12.41, -6.22], ["Al", 10.4, 6.2, 4.1], ["Al", 8.28, 12.44, -4.15], ["Al", 8.38, 14.41, -2.13], ["Al", 10.39, 12.39, -2.12], ["Al", 10.4, 14.43, -4.21], ["Al", 8.4, 14.41, 1.99], ["Al", 10.43, 12.35, 2.01], ["Al", 8.3, 2.08, -2.06], ["Al", 10.47, 12.35, 6.21], ["Al", 10.43, 14.42, 4.1], ["Al", 8.4, 18.56, -2.1], ["Al", 10.47, 16.43, -2.17], ["Al", 10.47, 18.47, -4.12], ["Al", 8.31, 6.23, -6.23], ["Al", 10.39, 4.18, -6.21], ["Al", 12.51, 20.5, -4.17], ["Al", 14.62, 8.18, -10.31], ["Al", 14.44, 2.0, -0.05], ["Al", 12.39, 4.16, -4.16], ["Al", 12.42, 6.11, -2.16], ["Al", 14.5, 4.13, -2.13], ["Al", 14.51, 6.12, -4.15], ["Al", 12.39, 6.2, 2.06], ["Al", 14.52, 4.2, 2.19], ["Al", 14.54, 6.21, -0.13], ["Al", 12.38, 10.32, -6.21], ["Al", 14.68, 8.19, -6.19], ["Al", 14.59, 10.33, -8.2], ["Al", 12.36, 10.32, -2.1], ["Al", 14.48, 8.18, -2.08], ["Al", 12.45, 10.31, 2.01], ["Al", 14.3, 10.36, -0.07], ["Al", 12.51, 10.26, 6.27], ["Al", 14.54, 16.48, -6.16], ["Al", 14.48, 10.33, 4.13], ["Al", 12.51, 14.47, -6.17], ["Al", 14.6, 12.39, -6.18], ["Al", 14.61, 14.43, -8.22], ["Al", 12.48, 14.44, -2.17], ["Al", 14.4, 12.38, -2.08], ["Al", 14.53, 14.46, -4.13], ["Al", 12.41, 12.37, -0.05], ["Al", 12.52, 14.47, 2.07], ["Al", 14.36, 12.45, 1.97], ["Al", 14.42, 14.43, -0.05], ["Al", 12.49, 12.46, 4.11], ["Al", 12.43, 2.1, -2.1], ["Al", 14.46, 12.34, 6.2], ["Al", 14.45, 14.48, 4.13], ["Al", 12.51, 16.47, -4.14], ["Al", 12.58, 18.52, -2.1], ["Al", 14.6, 16.5, -2.1], ["Al", 14.55, 18.52, -4.15], ["Al", 12.63, 16.55, -0.04], ["Al", 12.47, 6.11, -6.17], ["Al", 14.59, 16.41, 2.09], ["Al", 14.68, 6.22, -8.24], ["Sc", 2.02, 3.79, -2.07], ["Sc", 16.46, 4.12, 0.13], ["Sc", 0.18, 10.31, -6.3], ["Sc", 0.08, 8.08, -4.05], ["Sc", 16.43, 10.55, 1.82], ["Sc", 2.03, 10.39, -0.14], ["Sc", 16.59, 8.26, 4.2], ["Sc", 1.87, 10.56, 4.01], ["Sc", 0.17, 14.37, -6.13], ["Sc", 16.59, 12.37, -3.95], ["Sc", 0.07, 16.35, 0.01], ["Sc", 4.07, 0.2, 0.01], ["Sc", 4.24, 4.09, -4.24], ["Sc", 6.27, 10.23, -8.31], ["Sc", 4.13, 8.21, -4.12], ["Sc", 4.13, 8.21, -0.08], ["Sc", 6.23, 8.21, 2.0], ["Sc", 4.14, 8.28, 4.11], ["Sc", 4.0, 10.38, 6.24], ["Sc", 4.16, 12.43, -8.36], ["Sc", 4.06, 14.39, -6.09], ["Sc", 4.27, 12.44, -0.13], ["Sc", 6.28, 12.31, 2.02], ["Sc", 4.25, 12.47, 4.1], ["Sc", 4.2, 16.57, -4.04], ["Sc", 6.37, 18.68, -4.11], ["Sc", 4.25, 16.48, -0.07], ["Sc", 10.41, 1.97, -0.01], ["Sc", 8.27, 4.16, -4.16], ["Sc", 8.27, 4.17, -0.02], ["Sc", 8.34, 10.34, -6.15], ["Sc", 8.31, 8.14, -4.03], ["Sc", 8.36, 8.23, -0.11], ["Sc", 8.36, 8.18, 4.16], ["Sc", 10.56, 10.4, 4.21], ["Sc", 8.38, 12.49, -8.37], ["Sc", 8.33, 12.35, -0.09], ["Sc", 10.59, 14.5, -0.03], ["Sc", 8.35, 12.4, 4.09], ["Sc", 8.35, 16.43, -4.21], ["Sc", 8.26, 16.46, -0.04], ["Sc", 10.45, 6.11, -8.39], ["Sc", 12.6, 10.22, -10.32], ["Sc", 12.5, 4.22, 0.0], ["Sc", 12.56, 8.2, -8.14], ["Sc", 12.38, 8.21, -4.15], ["Sc", 14.52, 10.25, -4.1], ["Sc", 12.31, 8.14, -0.1], ["Sc", 14.58, 8.23, 1.91], ["Sc", 12.48, 8.15, 4.12], ["Sc", 12.44, 12.47, -8.23], ["Sc", 12.41, 12.35, -4.23]]}, "run_times": ["relaxations with the learned potential PET-MAD, and not DFT, 4 runs (208 atoms): 39 to 48 s each on 4 vCPUs (AMD EPYC).", "PBEsol relaxation, in VASP, 4 runs (208 atoms): 578 to 5,102 s each on 32 vCPUs (AMD EPYC, Intel Xeon).", "r²SCAN single point with optical matrix elements, in VASP, 6 runs (208 atoms): 1,644 to 3,193 s each on 32 vCPUs (AMD EPYC).", "PBEsol single point with optical matrix elements, in VASP, 6 runs (208 atoms): 1,026 to 2,054 s each on 32 vCPUs (AMD EPYC, Intel Xeon).", "LDA single point with optical matrix elements, in VASP, 6 runs (208 atoms): 1,323 to 3,082 s each on 32 vCPUs (AMD EPYC, Intel Xeon)."]}